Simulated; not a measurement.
{"formula": "Sc3Au2Sn", "space_group": "Cmmm", "property": "plasma frequency and Fermi velocity", "method": {"name": "r²SCAN", "program": "The DFT code and BoltzTraP2 26.3.1", "known_error": "In our tests on 28 metals, its plasma frequencies missed the measured ones by 13% in the median and were mostly too high, most of all in the magnets Fe and FeSn, at 1.7 and 2.6 times the measured."}, "notes": ["BoltzTraP2 interpolated the bands from 713 irreducible k-points. The sums over the Fermi surface are at 300 K, without spin–orbit coupling. The plasma frequency is Drude's, unscreened. All electrons are taken to have one mean free path λ, which isn't calculated. Correlations that make electrons heavier are left out."], "structure": {"cell": {"a": 4.889, "b": 14.639, "c": 3.427}, "sites": [["Sc", "2a", 0, 0, 0], ["Sc", "4i", 0, 0.3249, 0], ["Au", "4j", 0, 0.1637, 0.5], ["Sn", "2c", 0.5, 0, 0.5]], "relaxed_in": "r²SCAN", "starting_structure": "a calculated one from the Alexandria database"}, "values": {"plasma_frequency_eV": 3.81, "rms_fermi_velocity_1e5_m_per_s": 4.31, "resistivity_times_mean_free_path_1e-16_ohm_m2": 15.7, "lowest_plasma_frequency_eV": 3.66, "highest_plasma_frequency_eV": 3.97, "resistivity_times_mean_free_path_along_best_axis_1e-16_ohm_m2": 15.1, "resistivity_times_mean_free_path_along_worst_axis_1e-16_ohm_m2": 16.5}, "ground_state": {"method": "r²SCAN", "program": "dft", "energy_above_hull_meV_per_atom": 80, "magnetic_order": "none"}, "notes_on_the_results": {"notes": ["The plasma frequency is 3.97 eV along c, 3.79 along a and 3.66 along b, with a root mean square of 3.81. On their own k-mesh, these sums have 0.61 states per eV and atom at the Fermi level.", "The resistivity times λ is 15.1 × 10⁻¹⁶ Ω m² along a, 15.5 along c and 16.5 along b, with a harmonic mean of 15.7."]}, "run_times": {"this_property": ["r²SCAN single point with band energies (6 atoms, 360 k-points, bands at 112 k-points): 15 s on 4 vCPUs (AMD EPYC).", "r²SCAN single point with band energies, 4 runs (6 atoms, 360 k-points): from 5 s (bands at 288 k-points) to 9 s (bands at 713 k-points) on 16 vCPUs (AMD EPYC), summing to 31 s.", "BoltzTraP2, band interpolation and Boltzmann transport, 3 runs (6 atoms, 6 bands): from 5 s (112 irreducible k-points) to 6 s (713 irreducible k-points) on 4 vCPUs (AMD EPYC), summing to 16 s.", "Together these used 10 vCPU-minutes."]}}